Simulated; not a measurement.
{"formula": "BaSr3Ir", "space_group": "P2_1", "property": "plasma frequency and Fermi velocity", "method": {"name": "r²SCAN+rVV10", "program": "The DFT code and BoltzTraP2 26.3.1", "known_error": "In our tests on 28 metals, its plasma frequencies missed the measured ones by 13% in the median and were mostly too high, most of all in the magnets Fe and FeSn, at 1.7 and 2.6 times the measured."}, "notes": ["BoltzTraP2 interpolated the bands from 936 irreducible k-points. The sums over the Fermi surface are at 300 K, without spin–orbit coupling. The plasma frequency is Drude's, unscreened. All electrons are taken to have one mean free path λ, which isn't calculated. Correlations that make electrons heavier are left out."], "structure": {"cell": {"a": 7.368, "b": 7.115, "c": 8.672, "beta": 89.86}, "sites": [["Ba", "2a", 0.0835, 0, 0.3619], ["Sr", "2a", 0.0694, 0.0185, 0.8865], ["Sr", "2a", 0.4243, 0.5517, 0.3593], ["Sr", "2a", 0.43, 0.5371, 0.8878], ["Ir", "2a", 0.2448, 0.7829, 0.1293]], "relaxed_in": "r²SCAN+rVV10", "starting_structure": "a calculated one from the Open Quantum Materials Database"}, "values": {"plasma_frequency_eV": 1.87, "rms_fermi_velocity_1e5_m_per_s": 3.18, "resistivity_times_mean_free_path_1e-16_ohm_m2": 46.2, "lowest_plasma_frequency_eV": 1.62, "highest_plasma_frequency_eV": 2.13, "resistivity_times_mean_free_path_along_best_axis_1e-16_ohm_m2": 37.7, "resistivity_times_mean_free_path_along_worst_axis_1e-16_ohm_m2": 60.5}, "ground_state": {"method": "r²SCAN+rVV10", "program": "dft", "energy_above_hull_meV_per_atom": 16, "magnetic_order": "none"}, "notes_on_the_results": {"notes": ["The plasma frequency is 2.13 eV along b, 1.83 at 18° from the normal to the bc plane and 1.62 at 18° from c, with a root mean square of 1.87. On their own k-mesh, these sums have 0.60 states per eV and atom at the Fermi level.", "The resistivity times λ is 37.7 × 10⁻¹⁶ Ω m² along b, 45.7 at 21° from the normal to the bc plane and 60.5 at 20° from [101], with a harmonic mean of 46.2."]}, "run_times": {"this_property": ["r²SCAN+rVV10 single point with band energies, 7 runs (10 atoms, 96 k-points): from 19 s (bands at 54 k-points) to 64 s (bands at 936 k-points) on 16 vCPUs (AMD EPYC), summing to 4.7 min.", "BoltzTraP2, band interpolation and Boltzmann transport, 4 runs (10 atoms, 5 bands): from 2 s (54 irreducible k-points) to 5 s (936 irreducible k-points) on 4 vCPUs (AMD EPYC), summing to 12 s.", "Together these used 76 vCPU-minutes."]}}